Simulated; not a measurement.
{"title": "The resistivity that dilute C adds to Ni2Al3", "method": "Plane-wave PAW DFT in our DFT code, at 570 eV with a Fermi–Dirac smearing of 0.1 eV. In a small cell of 90 sites, r²SCAN relaxed each defect from one or more shaken starts with no symmetry, and the lowest end was searched for lower electronic and magnetic states in each functional but LAK, which is run without spin, and only where r²SCAN finds no moment. A moment that gains under 0.01 eV is dropped. That form, and up to two within 0.2 eV of it, were then relaxed with their symmetry held in a large cell of 180 sites at the crystal's own lattice, which chose between them. The resistivity is that of a lone defect in the infinite metal, to all orders in the large cell's self-consistent potential (on 3×3×3 k-points), and is averaged over its equivalent sites and orientations. One at.% is one defect for each 100 of the crystal's atoms. At the Al site 2d, a separate search in that small cell began with the guest in holes beside the empty site, or in the place of an unlike neighbour that had moved onto it. A few of its lowest new ends were further starts, and were ranked in the large cell too. One is taken if it's lower by about 0.02 eV or more. At the Al site 2d, a lower form of another sort, with the guest well off that site or a host atom off its own, is given separately, as a pair. Its gain is from the final runs, while the energies of the next lowest ends are the relaxations', so the two can differ. PBEsol, RPBE and LAK take the same structure, scaled to their own volume of the crystal. It's the cold, dilute limit, with no phonons, clusters or Kondo effect, and with no spin–orbit coupling unless that is named.", "our tests": "In our r²SCAN tests on about ten symmetric defects in six good metals, a denser mesh or a smearing of 0.04 eV changed the resistivity by at most 2%, and a cell of half the size by at most 4% (or 5% for one very weak scatterer). On 28 impurities' places, about twice as many fresh starts of the same kinds found nothing lower by more than about 0.01 eV, but other kinds of start often did. The functionals' spread is no bound on the error. Every guest between the sites also had a separate search, which began with it in a host atom's place. That found a lower form for about one in twelve, all in compounds, and their records give that form or tell of it. About half of all the guests between the sites also had a wider search in VASP, which led to a form lower than ours for about 4% of them, so some of the rest probably have one too. Where H, B, C, N, O, F, P, S, Cl or Ar stands for a host atom, it was also searched from farther off that site. That found a lower form or pair at about one site in five, as their records say. Other guests had that search only in a few roomy hosts. About 600 of the searched sites also had a wider search in VASP, which led to a still lower form or pair at about 4% of them, so some of the rest probably have one too.", "lab check": "This method passed its lab check on elemental metals. The main method differed from the measured residual resistivities of 67 solutes and vacancies, in 12 elemental metals, by 30% on average, where our limit for passing is 35%. The 6 vacancies were off by a factor of 1.6 on average (5 too high), and the 12 solutes in cobalt by a factor of 1.6 on average (11 too low). The worst was a magnetic solute, too low by a factor of 4.9 in r²SCAN, but within a quarter in three other functionals. The main method differed from 6 less certain values, among them Ru's only two, by a factor of 2.3 on average. We found no measurement for Rh, Ir or a compound.", "host": {"formula": "Ni2Al3", "structure": "D513", "space group": "P-3m1 (164)", "a, b and c in r²SCAN, Å": [4.006, 4.006, 4.866]}, "defects": [{"defect": "C between the sites", "the added resistivity in the dilute limit, in µΩ·cm per at.%, as a mean over directions": {"r²SCAN": 29.2, "PBEsol": 28.0, "RPBE": 28.7, "LAK": 28.6}, "the methods' range, as % of their mean": 4, "that resistivity along each axis, in r²SCAN": {"a": 23.4, "c": 40.9}, "that resistivity from the small cell, in r²SCAN": {"relaxed": 29.3}, "the relaxed defect, in r²SCAN": {"nearest atoms' distances from it, Å (and those of their sites in the perfect crystal)": ["1 Ni at 1.83 (1.60)", "1 Al at 1.95 (1.83)", "1 Al at 2.03 (2.09)", "2 Al at 2.04 (2.00)"], "largest move of a host atom, Å": 0.23, "swelling of the crystal at a fixed number of sites, Å³, from the stress": 8.1, "Bader charge, e": -2.46, "host atoms' median Bader charges, e": {"Ni": -2.75}}, "search": {"starts": 7, "of which ended in this form": 4, "next lowest ends, in r²SCAN": [{"eV higher, in the small cell": 0.31, "nearest atoms": {"Al": 2, "Ni": 3}, "shortest distance, Å": 1.88}, {"eV higher, in the small cell": 0.35, "nearest atoms": {"Al": 2, "Ni": 2}, "shortest distance, Å": 1.88}, {"eV higher, in the small cell": 0.55, "nearest atoms": {"Ni": 2, "Al": 4}, "shortest distance, Å": 1.74}]}}, {"defect": "C on the Al site 1a", "the added resistivity in the dilute limit, in µΩ·cm per at.%, as a mean over directions": {"r²SCAN": 11.7, "PBEsol": 10.8, "RPBE": 10.9, "LAK": 11.2}, "the methods' range, as % of their mean": 8, "that resistivity along each axis, in r²SCAN": {"a": 9.73, "c": 15.7}, "that resistivity from the small cell, in r²SCAN": {"relaxed": 11.4, "with the host's atoms left on their sites": 10.8}, "the relaxed defect, in r²SCAN": {"nearest atoms' distances from it, Å (and those of their sites in the perfect crystal)": ["2 Ni at 1.96 (2.23)", "1 Ni at 2.02 (2.56)", "1 Ni at 2.16 (2.35)"], "largest move of a host atom, Å": 0.54, "distance from the site's middle, Å": 0.44, "swelling of the crystal at a fixed number of sites, Å³, from the stress": -7.8, "Bader charge, e": -0.86, "host atoms' median Bader charges, e": {"Ni": -2.75}}, "search": {"starts": 6, "of which ended in this form": 4, "next lowest ends, in r²SCAN": [{"eV higher, in the large cell": 0.05, "nearest atoms": {"Ni": 3, "Al": 1}, "shortest distance, Å": 1.85}]}}, {"defect": "C bound to a vacancy on the Al site 2d", "the added resistivity in the dilute limit, in µΩ·cm per at.%, as a mean over directions": {"r²SCAN": 16.2, "PBEsol": 14.9, "RPBE": 15.7, "LAK": 15.6}, "the methods' range, as % of their mean": 8, "that resistivity along each axis, in r²SCAN": {"a": 11.9, "c": 25.0}, "that resistivity from the small cell, in r²SCAN": {"relaxed": 16.5, "with the host's atoms left on their sites": 19.2}, "the relaxed defect, in r²SCAN": {"nearest atoms' distances from it, Å (and those of their sites in the perfect crystal)": ["2 Ni at 1.90 (2.09)", "1 Ni at 1.93 (2.03)", "1 Al at 2.15 (1.95)"], "largest move of a host atom, Å": 0.2, "distance from the site's middle, Å": 0.93, "swelling of the crystal at a fixed number of sites, Å³, from the stress": -2.8, "Bader charge, e": -1.1, "host atoms' median Bader charges, e": {"Ni": -2.75}}, "search": {"starts": 7, "of which ended in this form": 4, "next lowest ends, in r²SCAN": [{"eV higher, in the large cell": 0.16, "nearest atoms": {"Ni": 4, "Al": 1}, "shortest distance, Å": 1.76}, {"eV higher, in the large cell": 0.18, "nearest atoms": {"Ni": 3, "Al": 1}, "shortest distance, Å": 1.99}, {"eV higher, in the small cell": 0.3, "nearest atoms": {"Ni": 4}, "shortest distance, Å": 1.77}]}, "doubts": ["Some of these results are doubtful; see the notes after them."], "notes_on_the_results": {"doubts": ["In r²SCAN it's only metastable, since the same atoms are 0.14 eV lower as a pair: C at a vacancy of Ni, near Ni on the Al site 2d."]}}, {"defect": "C bound to a vacancy on the Ni site", "the added resistivity in the dilute limit, in µΩ·cm per at.%, as a mean over directions": {"r²SCAN": 45.4, "PBEsol": 41.5, "RPBE": 42.2, "LAK": 54.5}, "the methods' range, as % of their mean": 28, "that resistivity along each axis, in r²SCAN": {"a": 31.9, "c": 72.4}, "that resistivity from the small cell, in r²SCAN": {"relaxed": 45.8, "with the host's atoms left on their sites": 42.2}, "the relaxed defect, in r²SCAN": {"nearest atoms' distances from it, Å (and those of their sites in the perfect crystal)": ["1 Al at 1.95 (1.75)", "3 Al at 2.17 (2.33)"], "largest move of a host atom, Å": 0.2, "distance from the site's middle, Å": 0.69, "swelling of the crystal at a fixed number of sites, Å³, from the stress": -2.6, "Bader charge, e": -2.74, "host atoms' median Bader charges, e": {"Ni": -2.74}}, "search": {"starts": 7, "of which ended in this form": 7}}], "lower pairs": [{"defect": "C at a vacancy of Ni, near Ni on the Al site 2d", "the added resistivity in the dilute limit, in µΩ·cm per at.%, as a mean over directions": {"r²SCAN": 29.9, "PBEsol": 27.1, "RPBE": 27.8, "LAK": 30.9}, "the methods' range, as % of their mean": 13, "its energy less that of C bound to a vacancy on the Al site 2d, which has the same atoms, eV": {"r²SCAN": -0.14, "PBEsol": -0.18, "RPBE": -0.26}, "that resistivity along each axis, in r²SCAN": {"a": 23.9, "c": 42.0}, "that resistivity from the small cell, in r²SCAN": {"relaxed": 30.1}, "the relaxed defect, in r²SCAN": {"nearest atoms' distances from it, Å (and those of their sites in the perfect crystal)": ["1 Ni at 1.78 (0.79)", "3 Al at 2.15 (2.32)"], "largest move of a host atom, Å": 2.57, "distance from the site's middle, Å": 1.66, "its distance from the nearest site, which is Ni's, Å": 0.79, "host atoms that moved over 1 Å": ["Ni by 2.57 Å, to 0.13 Å from the nearest site, which is Al's"], "swelling of the crystal at a fixed number of sites, Å³, from the stress": -5.8, "Bader charge, e": -1.99, "host atoms' median Bader charges, e": {"Ni": -2.73}}, "search": {"starts": 9, "of which ended in this form": 1, "next lowest ends, in r²SCAN": [{"eV higher, in the large cell": 0.0, "nearest atoms": {"Ni": 2, "Al": 3}, "shortest distance, Å": 1.78}, {"eV higher, in the large cell": 0.14, "nearest atoms": {"Ni": 3, "Al": 1}, "shortest distance, Å": 1.9}]}, "doubts": ["Some of these results are doubtful; see the notes after them."], "notes_on_the_results": {"doubts": ["Another form lies within 0.04 eV, and may be the real one."]}}], "where it sits": {"about": "Each place's energy over the lowest one's, in eV, with any host atom that it replaces returned to the crystal. Vibrations are left out, and this doesn't say how much dissolves. Those of the lower pairs that have a displaced host atom are left out of all this, and can be the lowest near a bound. The energies depend on the host's chemical potentials, and are given at the two outer bounds, where one of its own point defects costs nothing. A compound that forms a second phase first can stop an eV or more short of either. A functional is left out if those defects lack it, or if in it they would form by themselves. A place that is lowest at both bounds is lowest at any composition, and otherwise these don't settle it.", "at the bound that is rich in Ni": {"between the sites": {"r²SCAN": 0.0, "PBEsol": 0.0, "RPBE": 0.0}, "on the Al site 1a": {"r²SCAN": 0.96, "PBEsol": 0.92, "RPBE": 1.02}, "bound to a vacancy on the Al site 2d": {"r²SCAN": 1.25, "PBEsol": 1.22, "RPBE": 1.25}, "bound to a vacancy on the Ni site": {"r²SCAN": 0.33, "PBEsol": 0.23, "RPBE": 0.32}}, "at the bound that is rich in Al": {"between the sites": {"r²SCAN": 0.65, "PBEsol": 0.68, "RPBE": 0.57}, "on the Al site 1a": {"r²SCAN": 2.27, "PBEsol": 2.21, "RPBE": 2.19}, "bound to a vacancy on the Al site 2d": {"r²SCAN": 2.55, "PBEsol": 2.51, "RPBE": 2.42}, "bound to a vacancy on the Ni site": {"r²SCAN": 0.0, "PBEsol": 0.0, "RPBE": 0.0}}, "halfway between those": {"between the sites": {"r²SCAN": 0.16, "PBEsol": 0.23, "RPBE": 0.13}, "on the Al site 1a": {"r²SCAN": 1.45, "PBEsol": 1.45, "RPBE": 1.44}, "bound to a vacancy on the Al site 2d": {"r²SCAN": 1.74, "PBEsol": 1.75, "RPBE": 1.67}, "bound to a vacancy on the Ni site": {"r²SCAN": 0.0, "PBEsol": 0.0, "RPBE": 0.0}}}, "series": ["The resistivity of C between the sites in conductors for wiring", "The resistivity of foreign atoms between the sites of Ni2Al3", "The resistivity of C in place of an atom in conductors for wiring", "The resistivity of foreign atoms on the Al site 1a of Ni2Al3", "The resistivity of foreign atoms on the Al site 2d of Ni2Al3", "The resistivity of foreign atoms on the Ni site of Ni2Al3", "The resistivity of C paired with a vacancy or a displaced atom in conductors for wiring"], "structures, in r²SCAN": {"crystal": {"primitive vectors, Å": [[4.0062, 0.0, 0.0], [-2.0031, 3.4695, 0.0], [0.0, 0.0, 4.866]], "atoms, Å": ["Al 0 0 0", "Al 0 2.313 3.1547", "Al 2.0031 1.1565 1.7113", "Ni 0 2.313 0.7111", "Ni 2.0031 1.1565 4.1549"], "supercell, in primitive vectors": [[0, 0, 3], [2, 4, 1], [-2, 2, -1]]}, "C between the sites": {"place in the crystal, Å": [0.0, 1.12, 1.77], "nearest atoms, from there": ["C 0 0 0", "Ni 0 1.379 -1.2", "Al 0 1.257 1.488", "Al 0 -1.138 -1.679", "Al 2.035 -0.063 -0.031", "Al -2.035 -0.063 -0.031", "Ni 2.03 0.025 2.425", "Ni -2.03 0.025 2.425", "Ni 2.006 0.046 -2.489", "Ni -2.006 0.046 -2.489", "Ni 2.046 -2.331 -1.066", "Ni -2.046 -2.331 -1.066", "Al 0 -1.134 3.119", "Al 2.022 -2.337 1.397", "Al -2.022 -2.337 1.397", "Al 0 -3.463 -0.053", "Al 0 3.606 -0.082", "Al 2.031 2.392 -1.851", "Al -2.031 2.392 -1.851", "Al 0 1.19 -3.538", "Ni 0 1.177 3.833", "Ni 0 -3.442 2.384", "Ni 0 3.5 2.36", "Ni 0 -3.432 -2.464", "Ni 3.971 1.188 -1.051", "Ni -3.971 1.188 -1.051", "Ni 0 3.545 -2.516"]}, "C on the Al site 1a": {"place in the crystal, Å": [0.0, 0.0, 0.0], "nearest atoms, from there": ["C 0.194 0.112 0.375", "Ni -1.542 -0.89 0.654", "Ni -0.012 2.041 0.68", "Ni 1.762 -1.031 0.68", "Ni 1.821 1.051 -0.696", "Ni 0.019 -2.261 -0.743", "Ni -1.948 1.147 -0.743", "Al -2.001 -1.155 -1.734", "Al 2.015 1.164 1.754", "Al -0.022 2.339 -1.752", "Al 2.015 -1.189 -1.752", "Al 0.028 -2.378 1.755", "Al -2.045 1.213 1.755", "Al -1.967 -1.136 3.142", "Al 1.978 1.142 -3.159", "Al -0.002 2.305 3.171", "Al 1.995 -1.155 3.171", "Al -0.003 -2.304 -3.172", "Al -1.997 1.15 -3.172", "Al -1.974 -3.397 -0.001", "Al -3.929 -0.011 -0.001", "Al 3.947 -0.001 -0.006", "Al 1.972 3.419 -0.006", "Al -1.985 3.446 -0.008", "Al 1.992 -3.442 -0.008", "Ni 3.983 2.3 0.716"]}, "C bound to a vacancy on the Al site 2d": {"place in the crystal, Å": [0.0, 2.313, 3.155], "nearest atoms, from there": ["C 0 -0.752 0.54", "Ni 0 0.006 2.313", "Ni 1.818 -1.128 0.968", "Ni -1.818 -1.128 0.968", "Ni 0 0.017 -2.567", "Al 1.847 -1.098 -1.417", "Al -1.847 -1.098 -1.417", "Ni 0 2.401 1.03", "Al 0 2.211 -1.403", "Al 1.995 1.198 1.692", "Al -1.995 1.198 1.692", "Al 0 -2.445 1.866", "Al 2.003 1.169 -3.161", "Al -2.003 1.169 -3.161", "Al 0 -2.313 -3.192", "Al 3.972 -0.006 -0.011", "Al -3.972 -0.006 -0.011", "Al 1.985 3.47 -0.007", "Al -1.985 3.47 -0.007", "Al 1.995 -3.488 0.007", "Al -1.995 -3.488 0.007", "Al 0 2.324 3.421", "Al 2.024 -1.157 3.422", "Al -2.024 -1.157 3.422", "Ni 2.002 -1.15 -3.864", "Ni -2.002 -1.15 -3.864", "Ni 0 2.322 -3.864"]}, "C bound to a vacancy on the Ni site": {"place in the crystal, Å": [0.0, 2.313, 0.711], "nearest atoms, from there": ["C 0 0 0.69", "Al 1.91 1.103 -0.777", "Al 0 -2.205 -0.777", "Al -1.91 1.103 -0.777", "Al 1.859 -1.073 0.987", "Al 0 2.146 0.987", "Al -1.859 -1.073 0.987", "Al 0 0 -2.431", "Al 0 0 2.644", "Ni 2.062 -1.19 -1.484", "Ni 0 2.38 -1.484", "Ni -2.062 -1.19 -1.484", "Ni 3.931 0.001 -0.005", "Ni 1.966 3.404 -0.005", "Ni -1.966 3.404 -0.005", "Ni 1.965 -3.405 -0.005", "Ni -1.965 -3.405 -0.005", "Ni -3.931 0.001 -0.005", "Ni 2.006 -1.158 3.472", "Ni 0 2.316 3.472", "Ni -2.006 -1.158 3.472", "Al 1.993 -1.151 -3.885", "Al 0 2.301 -3.885", "Al -1.993 -1.151 -3.885"]}, "C at a vacancy of Ni, near Ni on the Al site 2d": {"place of the site that lost its atom, Å": [0.0, 2.313, 3.155], "nearest atoms, from there": ["Ni 0 0 0.128", "C 0 0 -1.655", "Ni 0 0 2.517", "Ni 2.014 -1.163 1.016", "Ni 0 2.326 1.016", "Ni -2.014 -1.163 1.016", "Al 1.849 -1.068 -1.428", "Al 0 2.135 -1.428", "Al -1.849 -1.068 -1.428", "Al 1.97 1.137 1.653", "Al 0 -2.275 1.653", "Al -1.97 1.137 1.653", "Al 1.942 1.121 -3.232", "Al 0 -2.242 -3.232", "Al -1.942 1.121 -3.232", "Al 3.997 -0.022 -0.009", "Al 1.979 3.472 -0.009", "Al -1.979 3.472 -0.009", "Al 2.018 -3.45 -0.009", "Al -2.018 -3.45 -0.009", "Al -3.997 -0.022 -0.009", "Al 1.997 -1.153 3.435", "Al 0 2.306 3.435", "Al -1.997 -1.153 3.435", "Ni 2.044 -1.18 -3.898", "Ni 0 2.361 -3.898", "Ni -2.044 -1.18 -3.898", "Al 0 0 -4.849"]}}, "run_times": ["r²SCAN relaxation of the perfect crystal in our DFT code (5 atoms): 13 s on 8 vCPUs (AMD EPYC).", "r²SCAN relaxations from several starts, without symmetry, in our DFT code, 6 runs (90 to 91 atoms): 435 to 6,169 s each on 16 vCPUs (AMD EPYC, Intel Xeon, Intel Xeon 6975P-C).", "r²SCAN search for lower electronic states in our DFT code, 5 runs (90 to 91 atoms): 398 to 1,176 s each on 16 vCPUs (AMD EPYC, Intel Xeon, Intel Xeon 6975P-C).", "PBEsol stresses of the perfect crystal, for its volume, in our DFT code (5 atoms): 15 s on 8 vCPUs (AMD EPYC).", "PBEsol search for lower electronic states in our DFT code, 5 runs (90 to 91 atoms): 176 to 321 s each on 16 vCPUs (AMD EPYC, Intel Xeon, Intel Xeon 6975P-C).", "RPBE stresses of the perfect crystal, for its volume, in our DFT code (5 atoms): 14 s on 8 vCPUs (AMD EPYC).", "RPBE search for lower electronic states in our DFT code, 5 runs (90 to 91 atoms): 148 to 575 s each on 16 vCPUs (AMD EPYC, Intel Xeon, Intel Xeon 6975P-C).", "r²SCAN relaxation in our DFT code, 9 runs (180 to 181 atoms): 220 to 992 s each on 16 vCPUs (AMD EPYC, AMD EPYC 9755, Intel Xeon, Intel Xeon 6975P-C).", "r²SCAN residual resistivity in our DFT code, 13 runs (90 to 181 atoms): 85 to 610 s each on 16 vCPUs (AMD EPYC, AMD EPYC 9755, AMD EPYC 9R45, Intel Xeon, Intel Xeon 6975P-C).", "PBEsol residual resistivity in our DFT code, 5 runs (180 to 181 atoms): 149 to 352 s each on 16 vCPUs (AMD EPYC, Intel Xeon, Intel Xeon 6975P-C).", "RPBE residual resistivity in our DFT code, 5 runs (180 to 181 atoms): 166 to 559 s each on 16 vCPUs (AMD EPYC, Intel Xeon, Intel Xeon 6975P-C).", "LAK stresses of the perfect crystal, for its volume, in our DFT code (5 atoms): 19 s on 8 vCPUs (AMD EPYC).", "LAK residual resistivity in our DFT code, 5 runs (180 to 181 atoms): 159 to 656 s each on 16 vCPUs (AMD EPYC, Intel Xeon).", "r²SCAN single point on the perfect supercell in our DFT code, 2 runs (90 to 180 atoms): 17 to 19 s each on 16 vCPUs (AMD EPYC).", "PBEsol single point on the perfect supercell in our DFT code (180 atoms): 18 s on 16 vCPUs (AMD EPYC).", "RPBE single point on the perfect supercell in our DFT code (180 atoms): 15 s on 16 vCPUs (AMD EPYC).", "r²SCAN stresses of the perfect crystal, for its volume, in our DFT code (5 atoms): 42 s on 8 vCPUs (Intel Xeon)."]}